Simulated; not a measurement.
{"formula": "Zr5Mn4Ir", "space_group": "P4/mmm", "property": "relaxed structure and formation energy", "method": {"name": "r²SCAN", "program": "dft", "known_error": "On magnetic metals in our tests, it missed measured formation enthalpies by 0.08 eV per atom and volumes by 2% on average. Its competing phases and elements may have used any of our builds. Put on one zero, their energies agreed within 0.13 meV per atom in nine of ten, but about one magnetic run in fifty ended in another state."}, "notes": ["A learned potential took the relaxation's first steps, and DFT finished it. No distortion of lower symmetry was looked for, except any that an order of spins or orbitals brings, so the crystal may be unstable against one.", "The values with spin–orbit coupling rest on a further run, with no atom moved and the spins started along c. All the others leave it out.", "The hull is built from a list of measured and predicted phases of these elements, in the same method. Most of those were relaxed by a learned potential and then loosely by DFT, which in a few left the potential's cell as it was.", "In our tests the cohesive energies of 22 transition metals missed by 0.4 eV per atom on average, and a compound carries its elements' errors in proportion.", "The states at the Fermi level are averaged over about 0.1 eV.", "A label such as Zr1 counts that element's sites, in the structure's order.", "The formation energy is relative to ω-Zr (lower in r²SCAN than its usual form), antiferromagnetic δ-Mn (lower in r²SCAN than its usual form) and fcc Ir.", "Our list of phases has no other structure of this formula, so none was compared.", "r²SCAN can give a metal moments that are too large, or that the real one lacks, and can choose the wrong order.", "r²SCAN's large moments on Mn made several metals' volumes over 5% too large in our tests."], "caution": "Some of these results are doubtful; see the notes after them.", "values": {"formation_energy_eV_per_atom": -0.191, "energy_above_hull_meV_per_atom": 141, "cohesive_energy_eV_per_atom": 5.04, "band_gap_eV": 0.0, "states_at_fermi_level_per_eV_per_atom": 0.83, "unenhanced_sommerfeld_coefficient_mJ_per_K2_per_mol_of_atoms": 1.96, "density_g_per_cm3": 7.73, "volume_Å3_per_atom": 18.66, "magnetic_order": "antiferromagnetic", "kind_of_order_is_decided_in_this_method": true, "net_moment_μB_per_formula_unit": 0.0, "formation_energy_with_spin_orbit_eV_per_atom": -0.189, "band_gap_with_spin_orbit_eV": 0.0, "states_at_fermi_level_with_spin_orbit_per_eV_per_atom": 0.84, "dimensions_of_bonding": 3, "is_polar": false, "nearest_neighbours_Å": {"Zr–Ir": 2.84, "Zr–Mn": 2.93}, "neighbours": {"Zr1": "8 Mn at 2.95 Å and 4 Zr at 3.10 Å [cuboctahedron]", "Zr2": "8 Mn (4 at 2.93 and 4 at 2.98 Å) and 4 Zr at 3.10 Å [cuboctahedron]", "Zr3": "4 Ir at 2.84 Å, 4 Mn at 2.94 Å and 5 Zr (4 at 3.10 and 1 at 3.59 Å)", "Mn1": "8 Zr (4 at 2.95 and 4 at 2.98 Å) and 4 Mn at 3.10 Å [cuboctahedron]", "Mn2": "8 Zr (4 at 2.93 and 4 at 2.94 Å) and 4 Mn at 3.10 Å [cuboctahedron]", "Ir": "8 Zr at 2.84 Å and 4 Ir at 3.10 Å [cuboctahedron]"}, "shortest_distances_of_other_pairs_Å": {"Mn–Ir": 3.76}, "lowest_mixture_of_other_formulas": [{"formula": "ZrMn2", "space_group": "P6_3/mmc", "share_of_atoms": 0.6, "formation_energy_eV_per_atom": -0.171, "structure_is_from": "the Materials Project"}, {"formula": "Zr2Ir", "space_group": "Pnma", "share_of_atoms": 0.3, "formation_energy_eV_per_atom": -0.765, "structure_is_from": "Alexandria"}, {"formula": "Zr", "share_of_atoms": 0.1}], "energy_above_that_mixture_meV_per_atom": 141}, "structure": {"cell": {"a": 3.103, "c": 19.38}, "sites": [["Zr", "1a", 0, 0, 0], ["Zr", "2g", 0, 0, 0.2055], ["Zr", "2g", 0, 0, 0.4073], ["Mn", "2h", 0.5, 0.5, 0.1016], ["Mn", "2h", 0.5, 0.5, 0.306], ["Ir", "1d", 0.5, 0.5, 0.5]], "relaxed_in": "r²SCAN", "before_relaxation": {"source": "a guess, made by putting other elements into a known structure and scaling its cell", "space_group": "P4/mmm", "cell": {"a": 3.195, "c": 16.083}, "sites": [["Zr", "1a", 0, 0, 0], ["Zr", "2g", 0, 0, 0.1984], ["Zr", "2g", 0, 0, 0.3906], ["Mn", "2h", 0.5, 0.5, 0.0981], ["Mn", "2h", 0.5, 0.5, 0.2974], ["Ir", "1d", 0.5, 0.5, 0.5]]}}, "notes_on_the_results": {"notes": ["The crystal's relaxation moved far from the starting structure."]}, "run_times": {"relaxation_and_ground_state": ["The learned potential PET-OMat, first guess at the structure, which DFT may not use (10 atoms): 8 s on 4 vCPUs (AMD EPYC).", "r²SCAN single point, 7 runs (10 atoms, spin-polarised): from 21 s (50 k-points) to 78 s (324 k-points, light settings) on 4 vCPUs (AMD EPYC), summing to 6.2 min.", "r²SCAN relaxation, 11 runs (spin-polarised): from 8 s (10 atoms, 256 k-points, 2 steps) to 69 s (20 atoms, 242 k-points, 4 steps) on 16 vCPUs (AMD EPYC), summing to 5.2 min.", "r²SCAN single point, 14 runs (10 atoms, spin-polarised): from 13 s (64 k-points) to 44 s (288 k-points, light settings) on 4 vCPUs (AMD EPYC), summing to 6.5 min.", "r²SCAN single point, 33 runs (spin-polarised): from 9 s (20 atoms, 128 k-points, light settings) to 61 s (40 atoms, 108 k-points, light settings) on 16 vCPUs (AMD EPYC), summing to 11 min.", "r²SCAN single point with band energies (10 atoms, 484 k-points, bands at 147 k-points, spin-polarised): 29 s on 16 vCPUs (AMD EPYC).", "r²SCAN single point with density of states (10 atoms, 98 k-points, 784-point k-mesh for the density of states, spin-polarised): 20 s on 16 vCPUs (AMD EPYC).", "r²SCAN+SOC single point with density of states (10 atoms, 98 k-points, 784-point k-mesh for the density of states): 39 s on 16 vCPUs (AMD EPYC).", "Together these used 5.6 vCPU-hours."]}}